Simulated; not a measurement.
{"formula": "Ba2NiCuIn6", "space_group": "R-3m", "property": "plasma frequency and Fermi velocity", "method": {"name": "r²SCAN", "program": "The DFT code and BoltzTraP2 26.3.1", "known_error": "In our tests on 28 metals, its plasma frequencies missed the measured ones by 13% in the median and were mostly too high, most of all in the magnets Fe and FeSn, at 1.7 and 2.6 times the measured."}, "notes": ["BoltzTraP2 interpolated the bands from 627 irreducible k-points. The sums over the Fermi surface are at 300 K, without spin–orbit coupling. The plasma frequency is Drude's, unscreened. All electrons are taken to have one mean free path λ, which isn't calculated. Correlations that make electrons heavier are left out."], "values": {"plasma_frequency_eV": 2.96, "rms_fermi_velocity_1e5_m_per_s": 4.83, "resistivity_times_mean_free_path_1e-16_ohm_m2": 30.1, "lowest_plasma_frequency_eV": 2.82, "highest_plasma_frequency_eV": 3.21, "resistivity_times_mean_free_path_along_best_axis_1e-16_ohm_m2": 26.8, "resistivity_times_mean_free_path_along_worst_axis_1e-16_ohm_m2": 32.1}, "structure": {"cell": {"a": 7.02, "c": 18.876}, "sites": [["Ba", "6c", 0, 0, 0.2083], ["Ni", "3a", 0, 0, 0], ["Cu", "3b", 0, 0, 0.5], ["In", "18h", 0.1437, 0.8563, 0.6095]], "relaxed_in": "r²SCAN", "starting_structure": "a calculated one from the Alexandria database"}, "ground_state": {"method": "r²SCAN", "program": "dft", "energy_above_hull_meV_per_atom": 122, "magnetic_order": "none"}, "notes_on_the_results": {"notes": ["The plasma frequency is 2.82 eV in the ab plane and 3.21 along c, with a root mean square of 2.96. On their own k-mesh, these sums have 0.38 states per eV and atom at the Fermi level.", "The resistivity times λ is 32.1 × 10⁻¹⁶ Ω m² in the ab plane and 26.8 along c, with a harmonic mean of 30.1."]}, "run_times": {"this_property": ["r²SCAN single point with band energies (10 atoms, 6×6×6 k-mesh, bands at 40 k-points): 16 s on 4 vCPUs (Intel Xeon).", "r²SCAN single point with band energies, 6 runs (10 atoms, 6×6×6 k-mesh): from 8 s (bands at 94 k-points) to 28 s (bands at 320 k-points) on 16 vCPUs (Intel Xeon), summing to 1.8 min.", "BoltzTraP2, band interpolation and Boltzmann transport, 4 runs (10 atoms, 4 bands): from 4 s (40 irreducible k-points) to 6 s (627 irreducible k-points) on 4 vCPUs (AMD EPYC), summing to 19 s.", "Together these used 31 vCPU-minutes."]}}